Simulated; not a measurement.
{"property": "capture of carriers at a defect's level", "host": "β-Ga₂O₃", "formula": "Ga2O3", "space_group": "C2/m", "defect": "Be on a site of Ga next to Fe on a site of Ga", "symbol": "Be_Ga–Fe_Ga", "level": "(+1/0)", "lies_on": "site 1 of Ga's 2 kinds (4 O at a mean 1.84 Å in the crystal) and site 2 of Ga's 2 kinds (6 O at a mean 2.00 Å in the crystal)", "series": ["Capture at the levels of Be_Ga–Fe_Ga in β-Ga₂O₃", "Capture at the (+1/0) level of Be_Ga in β-Ga₂O₃, alone and with a neighbouring defect", "Capture at the (+1/0) level of Fe_Ga in β-Ga₂O₃, alone and with a neighbouring defect"], "method": "Every value is calculated by DFT, and not measured, in our plane-wave PAW DFT code. Each is under its method's name: the screened hybrid HSE06; DD-r²SCAN, which is r²SCAN with a share of 1/ε∞ = 0.265 of unscreened exact exchange; the middle-range hybrid HISS; or plain r²SCAN, whose gap is too narrow. The cell has 170 sites, on r²SCAN's lattice, with one mean-value k-point and smooth cutoffs centred on 510 eV (HSE06 and HISS) and 540 eV (DD-r²SCAN and r²SCAN). Each charge's start came from a search of many sites, shapes and spins in r²SCAN and HSE06, on an earlier build. HSE06 relaxed those starts. To find two states that a downhill path joins, one charge's structure is then given the other charge and relaxed. Each method relaxed both states at those spins, and followed each along the line through the minima, with closed shells kept unpolarised. Lower electronic states were searched for at both minima's structures, and not at the other points. The points take a looser SCF tolerance than the default, which moved a test's energy by under 0.2 meV. Where the carrier leaves its orbital on the defect, the difference of the two curves is extended as a straight line. Levels have Kumagai and Oba's correction (Phys. Rev. B 89, 195205), and count from that method's own band edges. The ions beyond the cell are added, as a second vibration that a point charge displaces, to the relaxation energies, Huang–Rhys factors, light, barriers and cross-sections. Cross-sections follow Alkauskas, Yan and Van de Walle (Phys. Rev. B 90, 075202), on each method's anharmonic curves. All take HSE06's electron–phonon coupling with the bands within 26 meV of the edge, uncorrected for the cell's charge, and a point charge's Sommerfeld factor at HSE06's harmonic mean mass. That analysis is by our own code. There is no spin–orbit coupling, dispersion term, vibrational entropy or narrowing of the gap by vibrations.", "lab_check": {"result": "This kind missed most of the marks that were set before it was compared with measurements. Only its levels passed. The figures are HSE06's, mostly for Si, Ge and GaN, and no gate oxide or silicon nitride was checked.", "levels": "Passed in HSE06 and DD-r²SCAN, and missed in the other two. 55 of 57 were found, and missed by 0.13 eV on average (10% of the gap), and by up to 0.67. DD-r²SCAN's missed by 0.13, HISS's by 0.18 and r²SCAN's by 0.28. Differences within a host missed by 0.14 eV, which is 90% of their mean size, though those over 0.2 eV had the right sign in 93% of pairs. The only three in oxides (Ga₂O₃ and ZnO) were all about 0.4 eV too shallow (34 to 71% of their depth). HSE06's gaps of GaN and AlN are 8% too narrow, and the other hybrids' 5 to 16% too wide. Oxides' gaps may be further off.", "relaxation_energies": "Missed. 20 were too large by 0.17 eV on average (53% of the measured mean), as an offset and not a factor, and the other hybrids' were larger still. In GaN about 0.07 eV of that comes from how the measured ones are defined. Changes within a host were good to 28%, and those over 0.1 eV had the right sign in 96% of pairs. Ten phonon energies were 37% too low, largely as they leave out the ions beyond the cell.", "light": "Missed. All 16 energies were too low, by 0.45 eV on average (17%; DD-r²SCAN's missed by 12% and HISS's by 11%) and by up to 1.3 in ZnO, though changes over 0.2 eV within a host all had the right sign. Ten widths in GaN were within 11% on average, but their order was unreliable.", "cross_sections": "Missed badly. 30 of 44 got a value. The 16 that release under three times their relaxation energy were off by a median factor of 10, and by up to 10⁵. The other 14 were off by a median factor of about 6,000, and by up to 10¹⁰ or more, nearly all too low, as were all 7 at attractive centres.", "barriers": "Missed. The cross-sections' own had a value for only 11, which missed by 0.02 eV on average, or as much as their size. Of the 16 classical barriers on the curves, 8 were under 0.1 eV, and the rest were 0.12 to 2.3 eV. So a high barrier or a small cross-section here doesn't show that the real capture is slow."}, "known_error": "A random sample, of 69 levels of 25 defects, was repeated in HSE06 in a cell about twice as large, at one k-point. In gaps over 2 eV the levels moved by 0.3% of the gap on average, the relaxation energies by 1.5% of their mean and the barriers by 5% of theirs. In narrower gaps those were 1.3%, 7% and 27%, the last mostly in a few cases. Cross-sections typically moved under twofold, but at worst by over 10⁵ (in Ge). By the later, fuller set of those repeats, about one in nine distances between the minima, and one in seven Huang–Rhys factors, moved by 10% or more. Searching 26 crossings in all coordinates changed their barriers by about 20% of their mean, and lowered 5 by over 0.1 eV. In a small cell, VASP's HSE06 repeated 172 sums of the two relaxation energies to 0.3% of their mean in the wider gaps, and to 0.5% in the narrower. In one more it ended in another electronic state, and was 55% higher. A barrier that rests on an extended curve is rough. Searching 61 defects again, with three times the random moves, found a lower state at 7 of their 183 stable charges (4%).", "definitions": "Q is the mass-weighted distance along the straight line from the higher charge's minimum (x = 0) to the lower's (x = 1). A charge's relaxation energy is its energy at the other's structure above its own minimum. Its phonon energy is from the cell's curvature along Q about that minimum, and its Huang–Rhys factor counts the phonons in its relaxation. A barrier on the curves is the least classical energy at which the two states meet, with the carrier at its band's edge. Tunnelling or a crossing off the line can make a real activation energy far lower, and a repulsive centre's field adds to it. Marcus's is (released − λ)²/4λ, for the mean relaxation energy λ, where the two are within twofold. A capture is inverted if it releases more than the final charge's relaxation energy. Light's energies are vertical ones, between the level and that band's edge. They're given where they lie in the gap and both charges keep the carrier on the defect, and don't show that it glows. A width is at half height, for a Gaussian. It takes one vibration along the line for all those in the cell, and so is narrower than they would give wherever soft and stiff ones both take part. A cross-section is for direct capture by many phonons alone, into one final structure, and is the coefficient over √(3kT/m), with the density-of-states mass. It leaves out capture through excited or hydrogen-like states, other vibrations, Auger capture and light, so a real one can be far larger. The carrier is taken to be in its band, though many oxides trap holes by themselves. A host's atom between the sites, with an empty site beside it, has sometimes just swung aside by about 1 Å, with its bonds whole. A small v is a vacancy.", "notes_with_values_in_HSE06_unless_they_name_another_method": ["In this host HSE06 traps a hole with no defect, about 0.24 eV from its band's edge. So a defect binds one only by as much as its level is deeper than that.", "Some of these results are doubtful; see the notes after them."], "band_gap_eV": {"HSE06": 4.21, "DD-r²SCAN": 5.54, "HISS": 5.39, "r²SCAN": 3.02}, "level_above_valence_band_eV": {"HSE06": 0.84, "DD-r²SCAN": 0.73, "HISS": 1.17, "r²SCAN": 0.71}, "distance_between_the_minima_u½Å": {"HSE06": 1.79, "DD-r²SCAN": 2.82, "HISS": 1.95, "r²SCAN": 1.71}, "longest_move_of_an_atom_Å": {"HSE06": 0.14, "DD-r²SCAN": 0.37, "HISS": 0.15, "r²SCAN": 0.14}, "part_of_each_relaxation_energy_from_ions_beyond_the_cell_eV": 0.3, "states": [{"charge": 1, "net_spin_μB": 3, "structure_in_HSE06": "One Be lies 0.54 Å from a 4-fold site of Ga, with 3 O at 1.56 to 1.60 Å. One Fe lies on a 6-fold site of Ga, with 6 O at 1.66 to 2.03 Å. Those two atoms are 3.80 Å apart.", "relaxation_energy_eV": {"HSE06": 0.95, "DD-r²SCAN": 0.67, "HISS": 1.17, "r²SCAN": 0.86}, "phonon_energy_meV": {"HSE06": 44, "DD-r²SCAN": 56, "HISS": 47, "r²SCAN": 43}, "Huang_Rhys_factor": {"HSE06": 18.0, "DD-r²SCAN": 11.0, "HISS": 22.0, "r²SCAN": 17.0}}, {"charge": 0, "net_spin_μB": 4, "structure_in_HSE06": "One Be lies 0.48 Å from a 4-fold site of Ga, with 3 O at 1.57 to 1.61 Å. One Fe lies on a 6-fold site of Ga, with 6 O at 1.70 to 2.09 Å. Those two atoms are 3.72 Å apart.", "relaxation_energy_eV": {"HSE06": 1.11, "DD-r²SCAN": 1.46, "HISS": 1.31, "r²SCAN": 0.99}, "phonon_energy_meV": {"HSE06": 45, "DD-r²SCAN": 41, "HISS": 46, "r²SCAN": 43}, "Huang_Rhys_factor": {"HSE06": 22.0, "DD-r²SCAN": 32.0, "HISS": 26.0, "r²SCAN": 20.0}}], "electron_capture": {"reaction": "Be_Ga–Fe_Ga(+1) + e⁻ → Be_Ga–Fe_Ga(0)", "centre": "attractive", "energy_released_eV": {"HSE06": 3.36, "DD-r²SCAN": 4.82, "HISS": 4.22, "r²SCAN": 2.31}, "barrier_rests_on_an_extended_curve_in": "DD-r²SCAN", "barrier_on_the_curves_eV": {"DD-r²SCAN": "over 2.5"}, "Marcus's_barrier_eV": {"HSE06": 1.33, "HISS": 1.78, "r²SCAN": 0.52}, "emitted_light_eV": {"HSE06": 2.26, "DD-r²SCAN": 3.35, "HISS": 2.91, "r²SCAN": 1.32}, "its_width_at_0_K_eV": {"HSE06": 0.6, "HISS": 0.64, "r²SCAN": 0.57}, "absorbed_light_that_frees_the_carrier_eV": {"DD-r²SCAN": 5.49}, "doubts_on_the_cross_section": "In HSE06 the capture releases over three times its relaxation energy, where one vibration gives far too little, and other routes usually take over. The coupling along the line is very weak, as it is where symmetry forbids it, so other vibrations, or a band just past the edge, may carry the capture. An attractive centre often captures much faster through its hydrogen-like states.", "direct_multiphonon_cross_section_at_300_K_cm²": {"HSE06": "under 1e-24", "HISS": "under 1e-24", "r²SCAN": 2.9e-20}, "in_HSE06": {"coupling_eV_per_u½Å": 0.0024, "coupling_taken_at": "Be_Ga–Fe_Ga(0)", "Sommerfeld_factor_at_300_K": 7.7}}, "hole_capture": {"reaction": "Be_Ga–Fe_Ga(0) + h⁺ → Be_Ga–Fe_Ga(+1)", "centre": "neutral", "energy_released_eV": {"HSE06": 0.84, "DD-r²SCAN": 0.73, "HISS": 1.17, "r²SCAN": 0.71}, "barrier_rests_on_an_extended_curve_in": "DD-r²SCAN", "barrier_on_the_curves_eV": {"HSE06": 0.0, "DD-r²SCAN": 0.0, "HISS": 0.0, "r²SCAN": 0.01}, "Marcus's_barrier_eV": {"HSE06": 0.01, "HISS": 0.0, "r²SCAN": 0.01}, "emitted_light_eV": {"DD-r²SCAN": 0.05}, "absorbed_light_that_frees_the_carrier_eV": {"HSE06": 1.95, "DD-r²SCAN": 2.19, "HISS": 2.49, "r²SCAN": 1.7}, "direct_multiphonon_cross_section_at_300_K_cm²": {"HSE06": 2.2e-15, "HISS": 2.8e-15, "r²SCAN": 1.8e-15}, "its_range_among_the_hybrids_in_decades": 0.1, "in_HSE06": {"coupling_eV_per_u½Å": 0.013, "coupling_taken_at": "Be_Ga–Fe_Ga(+1)", "Sommerfeld_factor_at_300_K": 1.0, "coefficient_at_300_K_cm³_per_s": 1.4e-08, "cross_section_cm²": {"150 K": 3.5e-15, "450 K": 1.6e-15}, "its_activation_energy_near_300_K_eV": -0.02}}, "agreement_between_methods": {"the_level_lies": {"in the gap's lower half": "HSE06, DD-r²SCAN, HISS and r²SCAN"}, "the_lower_barrier_on_the_curves_is": {"the hole's": "HSE06, DD-r²SCAN, HISS and r²SCAN"}, "the_electron's_capture_is": {"inverted": "HSE06, DD-r²SCAN, HISS and r²SCAN"}, "the_hole's_capture_is": {"not inverted": "HSE06, HISS and r²SCAN", "inverted": "DD-r²SCAN"}, "range_of_λ_among_the_hybrids_as_percent_of_its_mean": 19}, "atoms_in_HSE06": {"orbital_that_takes_the_carrier": "By Löwdin's projections at x = 0.5 and one k-point, which can make like atoms differ, it has 33% on Fe1 (mostly d), 18% on O5 (mostly p), 15% on O7 (mostly p), 12% on O8 (mostly p) and 12% on O6 (mostly p), and 1% on the half of the atoms that is furthest from the defect.", "bonds_and_near_distances_that_change_most_Å_from_+1_to_0": ["O5–Fe1 1.811 → 1.944", "O8–Fe1 1.974 → 2.093", "Ga2–O5 2.070 → 1.953", "O7–Fe1 1.907 → 2.024", "Ga1–O8 2.136 → 2.059", "O7–Ga3 2.139 → 2.065"], "columns": "atom | place at x = 0, in Å from the defect's middle | move to x = 1, in Å | moments at x = 0 and 1, in μB | Bader charges likewise", "nearest_atoms": ["Be1 | 0.14 -0.75 1.74 | -0.01 0.02 -0.06 | 0.00 0.00 | 1.75 1.76", "Fe1 | -0.14 0.75 -1.74 | 0.01 0.00 0.01 | 2.52 3.47 | 2.00 2.00", "O1 | 0.90 -2.09 1.52 | 0.00 0.01 0.00 | 0.00 0.00 | -1.46 -1.46", "O3 | -1.25 -0.74 2.54 | 0.00 0.00 -0.03 | 0.00 0.00 | -1.48 -1.48", "O4 | -0.41 -0.52 -0.70 | -0.01 -0.05 0.01 | 0.40 0.10 | -0.83 -0.97", "O5 | -0.40 2.14 -0.62 | -0.05 0.12 0.07 | 0.04 0.13 | -1.12 -1.28", "O6 | 1.71 0.77 -1.44 | 0.08 0.00 0.03 | 0.02 0.08 | -1.20 -1.28", "O7 | -1.95 0.79 -2.34 | -0.09 -0.02 -0.07 | -0.04 0.06 | -1.20 -1.31", "O8 | 0.05 -0.65 -3.12 | -0.01 -0.10 -0.06 | -0.02 0.05 | -1.24 -1.32", "O9 | 0.04 2.24 -3.10 | 0.00 -0.01 0.02 | -0.01 0.00 | -1.28 -1.30", "Ga1 | -0.11 -2.31 -1.77 | 0.00 0.05 0.00 | 0.01 0.01 | 2.05 2.05", "Ga2 | -0.12 3.84 -1.76 | -0.01 -0.03 0.08 | 0.00 0.01 | 2.05 2.05", "Ga3 | -1.86 2.32 -3.83 | -0.01 -0.03 0.03 | 0.00 0.00 | 2.05 2.05"]}, "curves_in_HSE06": {"columns": "x | Q in u½Å | the cell's energy in eV above its own minimum, of Be_Ga–Fe_Ga(+1) | of Be_Ga–Fe_Ga(0). Brackets mark a point that the curve leaves out, as one charge's electrons are changing their state there or before it, and a dash one that wasn't obtained.", "points": ["-1.68 | -3.01 | 2.626 | (6.346)", "-1.27 | -2.28 | 1.421 | 4.555", "-0.86 | -1.54 | 0.620 | 2.982", "-0.44 | -0.79 | 0.155 | 1.738", "0.00 | 0.00 | 0.000 | 0.811", "0.25 | 0.45 | 0.045 | 0.449", "0.50 | 0.89 | 0.176 | 0.196", "0.75 | 1.34 | 0.383 | 0.048", "1.00 | 1.79 | 0.653 | 0.000", "1.42 | 2.55 | (1.059) | 0.134", "1.90 | 3.40 | – | 0.591", "2.40 | 4.29 | – | 1.390", "2.93 | 5.25 | – | 2.580"]}, "host_crystal": {"primitive_cell_Å": ["0.0000 3.0398 0.0000", "-1.3888 0.0000 5.6410", "6.1283 -1.5199 0.0022"], "supercell_matrix": [[-2, -2, -1], [-4, 1, 0], [1, -1, -2]], "nearest_image_Å": 12.6, "means_over_directions_in_r²SCAN": {"optical_permittivity": 3.78, "static_permittivity": 11.0, "mean_longitudinal_optical_phonon_meV": 80}, "masses_of_one_band_and_valley_in_HSE06": {"electron": {"density_of_states": 0.27, "harmonic_mean": 0.27}, "hole": {"density_of_states": 3.7, "harmonic_mean": 3.6}}}, "notes_on_the_results": {"notes_with_values_in_HSE06_unless_they_name_another_method": ["At the other charge's structure Be_Ga–Fe_Ga(0) has a lower electronic state than the one whose values are given: by 0.07 eV in HSE06 (net spin 2 μB) and 0.17 eV in r²SCAN (net spin 2 μB).", "In DD-r²SCAN an atom ended over 0.25 Å from its start, so the values are for another structure than HSE06's.", "In DD-r²SCAN the carrier changes its orbital on the defect between the minima. The curves keep to one orbital, so barriers beyond that change are less sure.", "In HISS a second electron changes its orbital between the two states, so a real capture probably passes through an excited state."]}, "run_times": ["HSE06 relaxation and search for lower electronic states in our DFT code, 3 runs (170 atoms): 32 to 63 s each on one H100.", "HSE06 in our DFT code: both charges' relaxations, the points of both curves, and the searches for lower electronic states (170 atoms): 395 s on one H100.", "HSE06 relaxation of the perfect supercell, and band edges in the primitive cell, in our DFT code (170 atoms): 19 s on one H200.", "HSE06 electron–phonon couplings with the band edges in our DFT code (170 atoms): 216 s on one H100.", "DD-r²SCAN in our DFT code: both charges' relaxations, the points of both curves, and the searches for lower electronic states (170 atoms): 518 s on one H100.", "DD-r²SCAN relaxation of the perfect supercell, and band edges in the primitive cell, in our DFT code (170 atoms): 17 s on one H200.", "HISS in our DFT code: both charges' relaxations, the points of both curves, and the searches for lower electronic states (170 atoms): 451 s on one H100.", "HISS relaxation of the perfect supercell, and band edges in the primitive cell, in our DFT code (170 atoms): 51 s on one H200.", "r²SCAN in our DFT code: both charges' relaxations, the points of both curves, and the searches for lower electronic states (170 atoms): 1,663 s on 32 vCPUs (AMD EPYC 9755).", "r²SCAN relaxation of the perfect supercell, and band edges in the primitive cell, in our DFT code (170 atoms): 20 s on 32 vCPUs (AMD EPYC)."]}